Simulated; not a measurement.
{"formula": "Pd8SiBi2", "space_group": "C2/m", "property": "optical response and colour of a metal", "method": {"name": "r²SCAN", "program": "dft", "known_error": "In our tests on 21 metals, its reflectance near 633 nm missed the measured one by 4 percentage points in the median, but by 19 to 28 in copper, TiN and AuAl₂, and in an earlier test by 38 in VN."}, "notes": ["The spectrum is that of independent particles, without local fields or spin–orbit coupling. The free electrons' damping isn't calculated, but taken as 0.1 eV. The transitions between bands are smeared by 0.1 eV, and their lifetimes, which would smooth peaks and dips, are left out.", "A reflectance is a flat surface's at normal incidence, and the colour is that of its mirror reflection in daylight. They and ε are means over polarisations. The film is free-standing and has that mean ε, and the sunlight is AM1.5G. The sphere is far smaller than the wavelength, and a value for a range is a mean over photon energy.", "The lowest plasmon is taken as the first energy at which ε₁ rises through zero with an ε₂ under 2, or under 5 if that zero is sharp. The strongest peak of energy loss can lie far higher. Over 8 eV ε₁ often grazes zero, so the plasmon can be many eV wide, and another zero could have counted. Its energy hasn't been tested against measurement."], "structure": {"cell": {"a": 14.871, "b": 4.517, "c": 5.976, "beta": 112.26}, "sites": [["Pd", "4i", 0.1159, 0, 0.3913], ["Pd", "4i", 0.1371, 0, 0.9013], ["Pd", "4i", 0.3109, 0, 0.7859], ["Pd", "4i", 0.493, 0, 0.2217], ["Si", "2a", 0, 0, 0], ["Bi", "4i", 0.3219, 0, 0.3216]], "relaxed_in": "r²SCAN", "starting_structure": "a calculated one from the Alexandria database"}, "values": {"unscreened_plasma_energy_of_free_electrons_eV": 4.33, "least_unscreened_plasma_energy_over_polarisations_eV": 3.27, "polarisation_of_plasmon_and_onset": "in the direction in which the crystal conducts best", "lowest_plasmon_eV": 12.27, "interband_onset_eV": null, "reflectance_percent": {"450 nm": 48, "550 nm": 55, "633 nm": 58, "650 nm": 58}, "permittivity_at_633_nm": {"ε1": -5.3, "ε2": 17}, "interband_ε2": {"0.5 eV": 75, "0.75 eV": 48, "1 eV": 37, "1.25 eV": 29, "1.5 eV": 24, "2 eV": 17, "3 eV": 10, "5 eV": 7.2}, "plasmonic_quality_−ε1/ε2_at_633_nm": 0.31, "colour_CIELAB": {"L*": 79, "a*": 0, "b*": 7, "C*": 7}, "sunlight_absorbed_by_an_opaque_piece_percent": 38, "daylight_through_a_10_nm_film_percent": 29, "width_of_hyperbolic_range_eV": 0.0, "absorption_of_a_small_sphere_in_water_um2_per_um3": {"400 to 700 nm": 20, "700 to 1350 nm": 5.2}, "mean_interband_ε2_from_800_to_2500_nm": 39}, "ground_state": {"method": "r²SCAN", "program": "dft", "energy_above_hull_meV_per_atom": 54, "magnetic_order": "none"}, "notes_on_the_results": {"notes": ["The free electrons' plasma energy is 4.33 eV (5.3 along b, 4.2 at 6° from c and 3.3 nearly perpendicular to the bc plane). The plasmon is given for light polarised in the direction in which the crystal conducts best. That polarisation's ε₁ first rises through zero at 3.70 eV, but with an ε₂ of 7.9 that is too damped to count as a plasmon. The lowest zero that is sharp, or has little loss, is the plasmon at 12.27 eV.", "For light polarised in the direction in which the crystal conducts best, the ε₂ of the transitions between bands is already over 1 at 0.3 eV, the lowest energy that is looked at, so no onset is given. A clear window, in which it stays under 1 just above the plasmon, is looked for only where the plasmon lies under 5 eV.", "At 633 nm, depending on the polarisation, the reflectance runs from 52 to 61%, a contrast of 9 points.", "The absorption of a small sphere of it in water has no strong, clear peak between 0.5 and 5 eV, but rises to 61 μm² per μm³ by 5 eV. The sphere's plasmon needs ε₁ near −3.5 and a small ε₂.", "From 5.93 eV to 7.57 eV, ε₁ is negative for one polarisation and positive for another, and that is the widest of several such stretches. But to count as hyperbolic it has to be larger in size than ε₂ in both, and no such range is 0.05 eV wide. Within that stretch it comes nearest at 6.24 eV, where ε is −0.29 + 5.0i at 9° from a and 0.30 + 5.2i along b."]}, "run_times": {"this_property": ["r²SCAN single point with independent-particle optics (11 atoms, 320 k-points, 80-point k-mesh for the optics, 187 bands, k·p interpolation between the k-points): 49 s on 16 vCPUs (Intel Xeon)."]}}